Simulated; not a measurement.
{"formula": "YN", "space_group": "Fm-3m", "property": "relaxed structure and ground state", "method": {"name": "HSEsol", "program": "dft", "in_general": "The crystal is relaxed with density functional theory in a plane-wave PAW code, using HSEsol, a hybrid of PBEsol with a quarter of exact exchange at short range, with spin. DFT starts from a learned potential's guess (PET-MAD or PET-OMat) where that lies near the starting structure, and from the starting structure too where the guess goes far. A few collinear magnetic orders are tried wherever a moment survives, and the relaxation keeps the starting symmetry unless such an order lowers it. All this is at 0 K, for perfectly ordered crystals, without zero-point energy, spin–orbit coupling, a Hubbard U or long-range dispersion forces. Here r²SCAN relaxes each crystal first and searches its magnetic orders. HSEsol then relaxes it again on a coarser k-mesh, and its energy is corrected to the usual mesh by the change that r²SCAN shows between the two. In HSE06, where we tested it, that leaves an error of about 2 meV per atom in an insulator, and up to 20 in a metal. Where both functionals give a crystal no moments and a gap of over 0.15 eV, and r²SCAN shows that the coarser mesh displaces its structure, that is corrected in the same way.", "caveats": ["HSEsol keeps HSE06's screening length, which HSE06's authors chose partly by its agreement with 13 solids' measured band gaps, and this crystal may have been among them."]}, "structure": {"cell": {"a": 4.85}, "sites": [["Y", "4a", 0, 0, 0], ["N", "4b", 0.5, 0.5, 0.5]], "relaxed_in": "HSEsol", "starting_structure": "a measured one from the Crystallography Open Database", "before_relaxation": {"space_group": "Fm-3m", "cell": {"a": 4.894}, "sites": [["Y", "4a", 0, 0, 0], ["N", "4b", 0.5, 0.5, 0.5]]}}, "values": {"volume_Å3_per_atom": 14.26, "density_g_per_cm3": 5.99, "formation_energy_eV_per_atom": -1.938, "band_gap_eV": 0.97, "least_direct_gap_eV": 1.41, "magnetic_order": "none"}, "measured": ["Measured at an unlisted temperature: a = 4.894 Å (High Temperatures-High Pressures 22, 453, 1990; COD 1538753). The relaxed volume is 2.7% smaller."], "notes_on_the_results": {"notes": ["Relaxed YN: space group Fm-3m, 2 atoms in the primitive cell, 14.26 Å³ per atom, 5.99 g/cm³", "Neighbours: Y has 6 N at 2.43 Å and 12 Y at 3.43 Å [YN₆ octahedron]. N has 6 Y at 2.43 Å.", "Formation energy: −1.938 eV per atom, from hcp Y (space group P6_3/mmc, ferromagnetic in the lowest state that our search found in HSEsol, unlike the real metal) and N₂ molecules.", "Magnetism: no moments.", "r²SCAN had relaxed the crystal to 14.67 Å³ per atom.", "Band gap (HSEsol): 0.97 eV, indirect, from Γ to X. The least direct gap is 1.41 eV, at X. On this structure r²SCAN's gap is 0.53 eV, and its least direct gap is 0.91 eV."]}, "run_times": {"this_calculation": ["r²SCAN single point, 5 runs (2 atoms): from 1 s (11×11×11 k-mesh) to 2 s (12×12×12 k-mesh) on 4 vCPUs (AMD EPYC), summing to 8 s.", "r²SCAN relaxation (2 atoms, 9×9×9 k-mesh, 4 steps): 4 s on 4 vCPUs (AMD EPYC).", "HSEsol relaxation (2 atoms, 7×7×7 k-mesh, 5 steps): 37 s on 16 vCPUs (Intel Xeon).", "r²SCAN single point with band energies, 2 runs (2 atoms, 9×9×9 k-mesh): 1 s (bands at 5 k-points) and 2 s (bands at 145 k-points) on 4 vCPUs (AMD EPYC).", "HSEsol single point (2 atoms, 8×8×8 k-mesh): 3 s on 16 vCPUs (AMD EPYC).", "Together these used 12 vCPU-minutes."]}}